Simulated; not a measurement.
{"formula": "Y4AgSe3", "space_group": "Cmmm", "property": "plasma frequency and Fermi velocity", "method": {"name": "r²SCAN", "program": "The DFT code and BoltzTraP2 26.3.1", "known_error": "In our tests on 28 metals, its plasma frequencies missed the measured ones by 13% in the median and were mostly too high, most of all in the magnets Fe and FeSn, at 1.7 and 2.6 times the measured."}, "notes": ["BoltzTraP2 interpolated the bands from 448 irreducible k-points. The sums over the Fermi surface are at 300 K, without spin–orbit coupling. The plasma frequency is Drude's, unscreened. All electrons are taken to have one mean free path λ, which isn't calculated. Correlations that make electrons heavier are left out."], "structure": {"cell": {"a": 8.353, "b": 11.659, "c": 4.038}, "sites": [["Ag", "2a", 0, 0, 0], ["Y", "4h", 0.2487, 0, 0.5], ["Y", "4i", 0, 0.2498, 0], ["Se", "2b", 0.5, 0, 0], ["Se", "4f", 0.25, 0.25, 0.5]], "relaxed_in": "r²SCAN", "starting_structure": "a calculated one from the Alexandria database"}, "values": {"plasma_frequency_eV": 3.1, "rms_fermi_velocity_1e5_m_per_s": 3.71, "resistivity_times_mean_free_path_1e-16_ohm_m2": 21.2, "lowest_plasma_frequency_eV": 2.91, "highest_plasma_frequency_eV": 3.38, "resistivity_times_mean_free_path_along_best_axis_1e-16_ohm_m2": 18.7, "resistivity_times_mean_free_path_along_worst_axis_1e-16_ohm_m2": 23.4}, "ground_state": {"method": "r²SCAN", "program": "dft", "energy_above_hull_meV_per_atom": 31, "magnetic_order": "none"}, "notes_on_the_results": {"notes": ["The plasma frequency is 3.38 eV along a, 3.00 along c and 2.91 along b, with a root mean square of 3.10. On their own k-mesh, these sums have 0.66 states per eV and atom at the Fermi level.", "The resistivity times λ is 18.7 × 10⁻¹⁶ Ω m² along a, 22.1 along b and 23.4 along c, with a harmonic mean of 21.2."]}, "run_times": {"this_property": ["r²SCAN single point with band energies (8 atoms, 240 k-points, bands at 74 k-points): 17 s on 4 vCPUs (AMD EPYC).", "r²SCAN single point with band energies, 4 runs (8 atoms, 240 k-points): from 9 s (bands at 185 k-points) to 19 s (bands at 320 k-points) on 16 vCPUs (AMD EPYC), summing to 61 s.", "BoltzTraP2, band interpolation and Boltzmann transport, 3 runs (8 atoms, 5 bands): from 2 s (74 irreducible k-points) to 5 s (448 irreducible k-points) on 4 vCPUs (Intel Xeon), summing to 10 s.", "Together these used 18 vCPU-minutes."]}}